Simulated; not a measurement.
{"formula": "Ti2Rh3Pd3", "space_group": "Pmmm", "property": "Bader charges", "method": {"name": "r²SCAN, with Bader's analysis of the density", "program": "our DFT code", "known_error": "In our tests on over 100 crystals, our DFT code's and VASP's mean charges of an element differed by 0.01 e in the median, and by about 0.3 e at most, in perchlorates, where our DFT code's match a calculation with all the electrons."}, "notes": ["A Bader charge is not an oxidation state: in a salt it's usually smaller, and in an alloy it also counts how the atoms share the space.", "Our own script averages the atoms' charges, and gives any maximum of the density on a bond between two like atoms of a non-metal or metalloid to those atoms.", "Electrons between the atoms, as in an electride, count as an atom's unless the density has a maximum there."], "structure": {"cell": {"a": 3.859, "b": 3.915, "c": 7.582}, "sites": [["Ti", "2q", 0, 0, 0.2438], ["Rh", "1b", 0.5, 0, 0], ["Rh", "1d", 0.5, 0, 0.5], ["Rh", "1e", 0, 0.5, 0], ["Pd", "1g", 0, 0.5, 0.5], ["Pd", "2t", 0.5, 0.5, 0.2488]], "relaxed_in": "r²SCAN", "starting_structure": "a calculated one from the Alexandria database"}, "values": {"mean_charges_e": {"Ti": 1.57, "Rh": -0.53, "Pd": -0.51}, "mean_basin_volumes_Å3": {"Ti": 9.2, "Rh": 16.2, "Pd": 15.9}}, "ground_state": {"method": "r²SCAN", "program": "our DFT code", "energy_above_hull_meV_per_atom": 42, "magnetic_order": "none"}, "run_times": {"this_property": ["Our DFT code, r²SCAN single point with Bader charges (8 atoms, 800 k-points): 41 s on 4 vCPUs (AMD EPYC)."]}}